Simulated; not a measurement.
{"material": "amorphous Si₃₆B₃₅Al₂₉ oxide", "nominal_atomic_percent": {"Al": 10.82, "B": 13.06, "O": 62.69, "Si": 13.43}, "how_its_cells_were_made": "The learned potential PET-MAD-S 1.6 cooled 6 melts of about 100 atoms (starting temperature 4200 to 4400 K) at 120 K/ps, with its pressure corrected to DFT's, to 45% of their starting temperature, and then to 300 K in a few ps. VASP, in r²SCAN+rVV10 without spin, then relaxed each glass's atoms and volume at 0 K. Springs kept the hot anions from pairing. So fast a quench leaves more disorder than a real glass has, and the composition may really crystallise or unmix.", "caution": "Some of these results are doubtful; see the notes after them.", "cells": 6, "density": {"method": "The volume that VASP's r²SCAN+rVV10 gave after the learned potential's quench.", "known_error": "It was 4% from the measured density (root mean square) in 45 oxide glasses and dense films.", "g_per_cm3": 2.31}, "thermal_conductivity": {"method": "Calculated by the harmonic theory of Allen and Feldman, in r²SCAN+rVV10 without spin, by our plane-wave PAW DFT code. That relaxed each cell's atoms again at its volume, to 0.003 eV/Å, and found its force constants by perturbation theory, at 500 eV and Γ. They were interpolated to 4×4×4 wavevectors, with the long-ranged forces of the Born charges. A mode's diffusivity sums its couplings to the others by the heat flux, and we gave that sum's delta function a Gaussian's standard deviation of 1.6 to 1.7 meV, which is four spacings of the lower half of the modes. The modes have Bose–Einstein statistics, and the structure is frozen at every temperature. Anharmonicity, the long free paths of sound waves, any electrons' heat and a film's interfaces are left out.", "known_error": "It usually reads low, and it failed its check on films. For about 55 bulk oxide glasses at room temperature, it gave a median 0.8 of the measured value, and 0.65 to 1.1 for eight in ten. About a quarter of those were measured as diffusivities, which we multiplied by our own heat capacities. For 19 oxide and nitride films the median was 0.8 too, but that range was 0.5 to 1.6, and it predicted the changes between one laboratory's films no better than assuming none. In–Zn and In–Ga–Zn oxides read 0.45 to 0.75, and no oxide of Hf or Zr could be checked. Other temperatures are nearly unchecked, and the cold values can be much lower still, as Si₃N₄'s was at 100 K.", "numerical_tests": "In tests on three to fourteen oxide cells each, other k-points, a higher cutoff or HSE06 moved the value at 300 K by under 2%. Twice the atoms moved Al₂O₃'s by 2%, and SiO₂'s by −1 ± 8%. VASP's force constants, with our own sum, agreed within 3% in two cells.", "cautions": ["Some of these results are doubtful; see the notes after them."], "at_300_k_w_per_m_k": 0.805, "its_standard_error_over_the_cells": 0.02, "by_cell_at_300_k_w_per_m_k": {"1": 0.848, "2": 0.792, "3": 0.871, "4": 0.778, "5": 0.759, "6": 0.782}, "thermal_diffusivity_at_300_k_mm2_per_s": 0.437, "by_temperature_w_per_m_k": {"100 K": 0.391, "150 K": 0.547, "200 K": 0.659, "250 K": 0.742, "300 K": 0.805, "400 K": 0.892, "500 K": 0.947, "600 K": 0.983}, "notes_on_the_results": {"cautions": ["In cell 3, some interpolated modes away from Γ are imaginary, and are left out."]}}, "minimum_thermal_conductivity": {"method": "Cahill and Pohl's formula, for comparison, with the speeds of sound from Voigt's averages of VASP's r²SCAN+rVV10 elastic constants. For those a learned potential proposed how the ions follow a strain.", "known_error": "For about 75 oxides and nitrides, the value at 300 K was a median 1.0 times the measured one, and 0.7 to 1.6 for eight in ten. Such cells' Young's moduli average about a fifth under the measured ones, so the speeds are probably a tenth low.", "longitudinal_and_transverse_speeds_km_per_s": [5.64, 3.28], "at_300_k_w_per_m_k": 1.1, "at_high_temperature_w_per_m_k": 1.2}, "thermodynamics": {"method": "Our harmonic sums over the same r²SCAN+rVV10 modes of our DFT code, at constant volume.", "known_error": "They weren't checked against measurements. They leave out anharmonicity, expansion, the glass transition and the configurational entropy.", "heat_capacity_j_per_g_k": {"100 K": 0.285, "150 K": 0.444, "200 K": 0.581, "250 K": 0.697, "300 K": 0.796, "400 K": 0.949, "500 K": 1.06, "600 K": 1.13}, "vibrational_entropy_at_300_k_j_per_k_and_mole_of_atoms": 13.8, "zero_point_energy_mev_per_atom": 109.0}, "vibrations": {"method": "Our sums over the same harmonic r²SCAN+rVV10 modes and Allen–Feldman diffusivities of our DFT code, with the cells pooled. A participation ratio is 1 where all atoms share a mode's energy equally.", "known_error": "They weren't checked against measurements. In four cells of various glasses, VASP's wavenumbers agreed within about 5 cm⁻¹ (root mean square). So small a cell describes the lowest band poorly, and overstates a localised mode's participation ratio.", "columns": ["per cent of the modes", "their mean diffusivity in mm²/s", "per cent of the conductivity at 300 K", "their mean participation ratio at Γ", "per cent of the infrared intensity at Γ, by the Born charges of every cell"], "by_wavenumber_per_cm": {"0 to 100": [5.7, 0.782, 17.6, 0.42, 0.1], "100 to 200": [12.1, 0.591, 27.1, 0.43, 0.6], "200 to 300": [11.4, 0.487, 19.6, 0.43, 1.9], "300 to 400": [11.2, 0.407, 14.4, 0.43, 3.9], "400 to 500": [9.3, 0.321, 8.2, 0.4, 5.6], "500 to 600": [7.2, 0.272, 4.5, 0.35, 4.7], "600 to 700": [8.5, 0.253, 4.0, 0.27, 6.5], "700 to 800": [7.1, 0.234, 2.5, 0.29, 6.8], "800 to 900": [4.9, 0.133, 0.8, 0.17, 7.2], "900 to 1000": [3.8, 0.089, 0.3, 0.13, 5.2], "1000 to 1100": [5.3, 0.129, 0.4, 0.12, 15.5], "1100 to 1200": [5.1, 0.171, 0.4, 0.13, 12.0], "1200 to 1300": [2.6, 0.148, 0.1, 0.09, 7.9], "1300 to 1400": [1.9, 0.174, 0.1, 0.07, 7.1], "1400 to 1500": [2.3, 0.169, 0.1, 0.07, 9.3], "1500 to 1600": [1.4, 0.192, 0.0, 0.06, 5.1], "1600 to 1700": [0.1, 0.059, 0.0, 0.04, 0.3], "2000 to 2100": [0.1, 0.022, 0.0, 0.02, 0.3]}}, "dielectric_response": {"method": "Perturbation theory in r²SCAN+rVV10 by our DFT code, on a shifted 2×2×2 mesh, with the ions' part from the harmonic modes at Γ. One soft mode can dominate that part in a cell, so these are medians over every cell.", "known_error": "These weren't themselves checked against measurements. In 356 oxide cells both constants were a median 2% above those of a method in VASP, whose static constant erred by about 25% against measured oxides. That one was 1.6 to 1.8 times too high for five of nine films with much La or Zr, and only 0.4 to 0.6 of the four highest measured constants, those of Nb₂O₅, SrTa₂O₆, LaLuO₃ and a bismuth borate.", "electronic_dielectric_constant": 2.29, "static_dielectric_constant": 4.68, "mean_born_charges_e": {"Al": 2.72, "B": 2.17, "O": -1.61, "Si": 3.19}}, "notes_on_the_results": {"caution": ["In these cells, as last relaxed in r²SCAN+rVV10 by our DFT code, boron has only two neighbours within 2 Å at 1 of 79 sites. The learned potential's fast quench often leaves such atoms, which a real glass needn't have. In r²SCAN+rVV10, cells with them typically have a harmonic mode at 1,800 to 2,100 cm⁻¹, which cells without them lack."]}, "run_times": ["r²SCAN+rVV10 relaxation, perturbation theory with a field and Allen–Feldman sums in our DFT code, 6 runs (99 to 102 atoms): 349 to 398 s each on 16 vCPUs (AMD EPYC)."]}